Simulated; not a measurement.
{"formula": "BaCu2Ga2", "space_group": "C2/c", "property": "plasma frequency and Fermi velocity", "method": {"name": "r²SCAN", "program": "The DFT code and BoltzTraP2 26.3.1", "known_error": "In our tests on 28 metals, its plasma frequencies missed the measured ones by 13% in the median and were mostly too high, most of all in the magnets Fe and FeSn, at 1.7 and 2.6 times the measured."}, "notes": ["BoltzTraP2 interpolated the bands from 694 irreducible k-points. The sums over the Fermi surface are at 300 K, without spin–orbit coupling. The plasma frequency is Drude's, unscreened. All electrons are taken to have one mean free path λ, which isn't calculated. Correlations that make electrons heavier are left out."], "structure": {"cell": {"a": 10.694, "b": 7.079, "c": 7.756, "beta": 132.47}, "sites": [["Ba", "4e", 0, 0.1089, 0.25], ["Cu", "8f", 0.1851, 0.3252, 0.0687], ["Ga", "8f", 0.1145, 0.4278, 0.7071]], "relaxed_in": "r²SCAN", "starting_structure": "a calculated one from the Alexandria database"}, "values": {"plasma_frequency_eV": 2.89, "rms_fermi_velocity_1e5_m_per_s": 4.82, "resistivity_times_mean_free_path_1e-16_ohm_m2": 30.6, "lowest_plasma_frequency_eV": 2.55, "highest_plasma_frequency_eV": 3.21, "resistivity_times_mean_free_path_along_best_axis_1e-16_ohm_m2": 24.9, "resistivity_times_mean_free_path_along_worst_axis_1e-16_ohm_m2": 39.6}, "ground_state": {"method": "r²SCAN", "program": "dft", "energy_above_hull_meV_per_atom": 36, "magnetic_order": "none"}, "notes_on_the_results": {"notes": ["The plasma frequency is 3.21 eV at 16° from the normal to the ab plane, 2.89 at 16° from a and 2.55 along b, with a root mean square of 2.89. On their own k-mesh, these sums have 0.30 states per eV and atom at the Fermi level.", "The resistivity times λ is 24.9 × 10⁻¹⁶ Ω m² at 20° from [101], 30.6 at 4° from [10−1] and 39.6 along b, with a harmonic mean of 30.6."]}, "run_times": {"this_property": ["r²SCAN single point with band energies, 5 runs (10 atoms, 6×6×6 k-mesh): from 11 s (bands at 282 k-points) to 28 s (bands at 694 k-points) on 16 vCPUs (AMD EPYC), summing to 1.8 min.", "BoltzTraP2, band interpolation and Boltzmann transport, 3 runs (10 atoms, 4 bands): from 3 s (282 irreducible k-points) to 5 s (694 irreducible k-points) on 4 vCPUs (AMD EPYC), summing to 12 s.", "Together these used 29 vCPU-minutes."]}}